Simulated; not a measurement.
{"formula": "In2VO5", "space_group": "Cmcm", "property": "orbital make-up of the electronic states", "method": {"name": "r²SCAN+U (U = 1 eV on V), with Löwdin's projections of the states", "program": "our DFT code", "known_error": "In our tests on eleven compounds of Cr to Ni, VASP's U, which acts on other orbitals than our DFT code's, gave the d states 1 to 9 points more of the valence edge, in one made the lowest empty state another band's, and moved the d states' centre up by up to 0.4 eV and the anion's p down by up to 0.6 in the five where those were compared, while another choice of orbitals often changes a share by 10 to 60% of itself."}, "notes": ["Our DFT code projects the states on free atoms' orbitals, made orthogonal by Löwdin's method, and our own script averages over energy, so counts and shares are approximate.", "A shell's centre is the mean energy of the middle 80% of its filled states, over all its element's atoms, and its marks are the means around their 10% and 90% points. Its count includes its share of the bonds, so a formally empty shell has one too.", "What a shell has below the lowest energy that is counted, as in the 2s bands of N, O and F, is left out, so its count can be short.", "Energies are from the valence-band top, and states are counted down to −12 eV, or −17 for In 5s. A shell may have gaps between its marks, so its centre is a mean and needn't be a level. Weight in a distant band can pull a mark far out, and the centre too.", "The U lowers the filled states of the shell that it acts on and raises the empty ones, so these figures depend on its size.", "The shares of the highest filled and the lowest empty state are means over any states that are degenerate with them. Those within 0.3 eV can differ, since a flatter band nearby can outweigh that state.", "The rest of the states lies in shells that aren't named, such as most elements' outer s, or in no orbital, as between the atoms. Most metals' empty p shells aren't projected on, so their neighbours' counts and shares take in part of that weight.", "These states are calculated without spin–orbit coupling, which would split In 5p.", "The remaining notes are on the crystal's structure and ground state.", "r²SCAN+U can choose the wrong magnetic order, or give one to a crystal that really has none.", "A U can give moments to a compound with one d electron that really has none, as it does the metal SrVO₃, and VO₂, whose ions really pair."], "caution": "The crystal's structure or ground state is in some doubt; see the notes after the results.", "values": {"filled_shells": {"In 5s": {"electrons_per_atom": 0.5, "centre_eV": -5.87, "lower_mark_eV": -6.8, "upper_mark_eV": -3.1}, "In 5p": {"electrons_per_atom": 0.7, "centre_eV": -4.2, "lower_mark_eV": -5.6, "upper_mark_eV": -2.3}, "V 3d": {"electrons_per_atom": 2.9, "centre_eV": -3.22, "lower_mark_eV": -5.6, "upper_mark_eV": -0.1}, "O 2p": {"electrons_per_atom": 4.9, "centre_eV": -3.36, "lower_mark_eV": -5.7, "upper_mark_eV": -1.7}}, "shares_within_0.3_eV_of_the_valence_band_top_percent": {"V 3d": 68, "O 2p": 24, "In 5p": 3, "In 5s": 3, "the rest": 2}, "shares_within_0.3_eV_of_the_conduction_band_bottom_percent": {"V 3d": 77, "O 2p": 18, "In 5p": 1, "In 5s": 1, "the rest": 2}, "shares_of_the_highest_filled_state_percent": {"V 3d": 69, "O 2p": 24, "In 5p": 4, "In 5s": 2, "the rest": 2}, "shares_of_the_lowest_empty_state_percent": {"V 3d": 81, "O 2p": 17, "In 5p": 1, "the rest": 1}}, "structure": {"cell": {"a": 3.791, "b": 10.731, "c": 10.344}, "sites": [["In", "8f", 0, 0.1393, 0.0665], ["V", "4c", 0, 0.8334, 0.25], ["O", "4c", 0, 0.2854, 0.25], ["O", "8f", 0, 0.0492, 0.6211], ["O", "8f", 0, 0.2926, 0.5933]], "relaxed_in": "r²SCAN+U (U = 1 eV on V)", "starting_structure": "a calculated one from the Alexandria database"}, "ground_state": {"method": "r²SCAN+U", "program": "our DFT code", "energy_above_hull_meV_per_atom": 92, "magnetic_order": "antiferromagnetic"}, "notes_on_the_results": {"notes": ["The remaining notes are on the crystal's structure and ground state.", "Another structure of this formula, one from the Materials Project in space group Pna2_1, lies 92 meV per atom below the crystal.", "The electrons with a U may settle in several states, and this is the lowest that a search found in this cell."]}, "run_times": {"this_property": ["Our DFT code, r²SCAN+U single point with density of states (32 atoms, 63 k-points, 540-point k-mesh for the density of states, spin-polarised): 85 s on 16 vCPUs (AMD EPYC)."]}}